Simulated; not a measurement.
{"formula": "MgRhF6", "space_group": "R-3", "property": "orbital make-up of the electronic states", "method": {"name": "r²SCAN, with Löwdin's projections of the states", "program": "our DFT code", "known_error": "In our tests on 61 crystals, our DFT code and VASP agreed within 0.05 eV on a centre and 1 point on a share nine times in ten, but another choice of orbitals often changes a share by 10 to 60% of itself, and typically moves a centre by 0.1 eV, or by 0.3 for an early metal's d and 0.7 for a metal's p."}, "notes": ["Our DFT code projects the states on free atoms' orbitals, made orthogonal by Löwdin's method, and our own script averages over energy, so counts and shares are approximate.", "A shell's centre is the mean energy of the middle 80% of its filled states, over all its element's atoms, and its marks are the means around their 10% and 90% points. Its count includes its share of the bonds, so a formally empty shell has one too.", "What a shell has below the lowest energy that is counted, as in the 2s bands of N, O and F, is left out, so its count can be short.", "Energies are from the valence-band top, and states are counted down to −12 eV. A shell may have gaps between its marks, so its centre is a mean and needn't be a level. Weight in a distant band can pull a mark far out, and the centre too.", "The shares of the highest filled and the lowest empty state are means over any states that are degenerate with them. Those within 0.3 eV can differ, since a flatter band nearby can outweigh that state.", "The rest of the states lies in shells that aren't named, such as most elements' outer s, or in no orbital, as between the atoms. Most metals' empty p shells aren't projected on, so their neighbours' counts and shares take in part of that weight.", "The remaining notes are on the crystal's structure and ground state.", "r²SCAN can choose the wrong magnetic order, or give one to a crystal that really has none."], "caution": "The crystal's structure or ground state is in some doubt; see the notes after the results.", "structure": {"cell": {"a": 4.996, "c": 13.551}, "sites": [["Mg", "3a", 0, 0, 0], ["Rh", "3b", 0, 0, 0.5], ["F", "18f", 0.0089, 0.3707, 0.2491]], "relaxed_in": "r²SCAN", "starting_structure": "a calculated one from the Materials Project"}, "values": {"filled_shells": {"Rh 4d": {"electrons_per_atom": 6.6, "centre_eV": -3.29, "lower_mark_eV": -6.6, "upper_mark_eV": -0.1}, "F 2p": {"electrons_per_atom": 5.6, "centre_eV": -3.76, "lower_mark_eV": -6.0, "upper_mark_eV": -2.1}}, "shares_within_0.3_eV_of_the_valence_band_top_percent": {"Rh 4d": 63, "F 2p": 36, "the rest": 2}, "shares_within_0.3_eV_of_the_conduction_band_bottom_percent": {"Rh 4d": 67, "F 2p": 32, "the rest": 1}, "shares_of_the_highest_filled_state_percent": {"Rh 4d": 60, "F 2p": 39, "the rest": 1}, "shares_of_the_lowest_empty_state_percent": {"Rh 4d": 71, "F 2p": 27, "the rest": 2}, "other_spins_edge_below_the_valence_band_top_eV": 0.35, "other_spins_edge_above_the_conduction_band_bottom_eV": 2.26, "top_and_bottom_have_opposite_spins": false}, "ground_state": {"method": "r²SCAN", "program": "our DFT code", "energy_above_hull_meV_per_atom": 0, "magnetic_order": "ferromagnetic", "kind_of_order_is_decided_in_this_method": false}, "notes_on_the_results": {"notes": ["The remaining notes are on the crystal's structure and ground state.", "The magnetic order is undecided, since the lowest states are too close to rank with confidence.", "The gap depends on the order: in r²SCAN and on the same k-points, another state, with opposed spins and no net moment, has a gap that is 0.11 eV wider.", "Without a U, the gap in r²SCAN of a compound with moments on an open d shell can be several times too narrow.", "The ground state leaves out spin–orbit coupling, which is strong on Rh, and can change or remove the moments, and with them the order and any gap."]}, "run_times": {"this_property": ["Our DFT code, r²SCAN single point with density of states (8 atoms, 7×7×7 k-mesh, 14×14×14 k-mesh for the density of states, spin-polarised): 31 s on 16 vCPUs (Intel Xeon)."]}}